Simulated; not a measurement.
{"material": "an amorphous solid of 66.7% C, 33.3% H by atoms, at 1.8 g/cm³", "nominal_atomic_percent": {"C": 66.7, "H": 33.3}, "how_its_cells_were_made": "Learned potentials (NEPs) cooled 6 melts of about 132 atoms (starting temperature 4000 K) at 35 to 140 K/ps, at the stated density. Of several coolings of each, the amorphous one of lowest energy was annealed by the learned potential PET-MAD. The amorphous ones were 6 from NEP89. VASP, in r²SCAN+rVV10 without spin, then relaxed each glass's atoms at 0 K. Springs hindered gas molecules from forming while it was hot. The density is an input. So fast a quench leaves far more dangling bonds than a real film has, and the composition may really crystallise or unmix.", "cell": "Number 4 of 6. One cell's values scatter about the glass's.", "atoms_in_the_cell": {"C": 88, "H": 44}, "structure": {"method": "A learned potential's quench, last relaxed in r²SCAN+rVV10 by our DFT code.", "cubic_cell_side_angstrom": 10.053, "positions_angstrom": {"C": [[4.78, 5.19, 2.93], [6.18, 9.05, 6.76], [7.31, 7.59, 3.55], [7.13, 2.72, 7.9], [2.98, 5.51, 0.85], [6.74, 7.86, 1.22], [2.93, 7.56, 5.13], [2.07, 0.53, 5.96], [4.61, 5.72, 5.21], [8.94, 6.39, 5.73], [6.43, 8.1, 2.57], [3.74, 6.28, 3.03], [5.42, 9.57, 4.22], [5.35, 8.99, 2.92], [4.38, 5.03, 0.6], [3.28, 2.59, 6.53], [0.7, 4.65, 6.63], [4.62, 4.88, 9.25], [4.86, 1.77, 8.27], [8.15, 1.88, 1.64], [3.35, 6.23, 4.5], [5.59, 4.46, 7.12], [5.71, 5.01, 8.48], [2.09, 1.79, 6.46], [5.76, 2.37, 5.98], [7.46, 8.13, 8.58], [2.61, 8.31, 7.6], [9.9, 3.59, 8.85], [8.5, 6.92, 3.18], [3.49, 8.87, 9.72], [7.06, 2.19, 3.75], [9.69, 4.5, 9.85], [3.67, 1.57, 9.08], [1.37, 6.72, 2.2], [7.01, 7.84, 4.9], [6.13, 8.86, 5.25], [4.34, 9.31, 1.95], [8.15, 0.36, 1.32], [0.26, 6.36, 1.43], [5.18, 8.3, 7.83], [1.91, 5.23, 0.01], [0.49, 1.4, 2.52], [3.03, 9.95, 2.23], [6.1, 1.99, 8.74], [2.13, 5.43, 4.78], [3.45, 2.1, 0.22], [0.6, 3.65, 7.61], [6.8, 2.4, 2.26], [9.24, 2.16, 2.69], [9.67, 2.11, 9.14], [8.92, 6.85, 1.82], [0.56, 5.49, 0.33], [2.87, 1.03, 3.07], [2.14, 9.06, 0.16], [8.43, 1.89, 3.97], [9.62, 5.63, 6.64], [3.22, 3.97, 6.34], [1.65, 1.81, 3.07], [3.97, 1.57, 3.73], [4.57, 1.84, 6.78], [1.94, 9.65, 1.41], [1.01, 8.72, 9.42], [0.31, 1.42, 8.05], [6.04, 1.88, 4.77], [9.48, 9.82, 0.87], [5.79, 8.25, 0.27], [8.58, 7.86, 9.54], [4.38, 4.77, 6.33], [0.99, 2.28, 7.28], [5.05, 0.91, 4.25], [3.75, 8.61, 8.37], [4.54, 8.82, 0.64], [6.52, 3.89, 1.61], [7.66, 7.17, 6.08], [2.86, 7.49, 6.45], [2.65, 6.19, 2.03], [9.69, 8.92, 9.92], [1.3, 8.31, 8.13], [8.97, 1.31, 5.08], [5.36, 4.99, 4.13], [1.94, 4.62, 5.83], [5.2, 4.68, 1.67], [8.04, 7.39, 0.85], [7.57, 8.38, 7.12], [6.16, 8.18, 8.96], [0.54, 0.05, 1.83], [9.37, 6.43, 4.29], [6.35, 3.39, 6.82]], "H": [[5.07, 7.28, 7.42], [2.93, 0.09, 5.5], [2.7, 8.42, 4.5], [9.5, 3.23, 2.69], [9.15, 5.62, 7.62], [0.18, 7.1, 4.31], [3.74, 4.61, 8.68], [8.33, 2.45, 0.75], [7.9, 2.08, 7.47], [0.5, 7.96, 7.47], [4.21, 2.66, 0.75], [0.12, 1.87, 0.03], [8.34, 1.02, 5.91], [8.95, 4.22, 0.55], [8.39, 9.07, 6.87], [2.84, 1.06, 8.59], [1.17, 9.97, 5.99], [10.02, 1.11, 5.12], [8.65, 1.77, 9.25], [6.75, 3.75, 0.56], [3.93, 2.64, 3.94], [4.29, 7.2, 2.87], [5.96, 1.77, 1.93], [4.37, 0.8, 6.49], [1.24, 7.42, 3.01], [0.36, 0.35, 7.96], [6.97, 6.41, 6.47], [9.74, 5.44, 4.01], [7.37, 0.14, 0.59], [6.3, 1.82, 9.79], [9.18, 7.05, 9.1], [1.69, 2.76, 3.61], [1.28, 5.82, 4.28], [7.87, 9.93, 2.27], [6.24, 4.4, 4.32], [2.06, 4.56, 9.23], [6.69, 5.28, 8.89], [7.29, 4.54, 2.03], [5.19, 6.58, 5.54], [7.64, 3.45, 8.53], [2.49, 2.02, 0.7], [3.15, 6.5, 6.84], [6.22, 0.04, 7.06], [0.23, 9.4, 2.65]]}}, "density": {"method": "It's an input.", "g_per_cm3": 1.8}, "pressure": {"method": "The static pressure at that density, in r²SCAN+rVV10 by our DFT code.", "known_error": "It was within 1.5 GPa of VASP's in 19 films. It depends on the quench, and isn't a prediction of a deposited film's stress.", "gpa": 1.0}, "thermal_conductivity": {"method": "Calculated by the harmonic theory of Allen and Feldman, in r²SCAN+rVV10 without spin, by our plane-wave PAW DFT code. That relaxed the cell's atoms again at its volume, to 0.003 eV/Å, and found its force constants by perturbation theory, at 500 eV and the k-point (¼, ¼, ¼). They were interpolated to 4×4×4 wavevectors. The long-ranged forces of the Born charges are left out in this cell, where the filled and empty levels at that k-point, which may be a defect's, lie within 0.5 eV, and the levels there are smeared by 0.05 eV. A mode's diffusivity sums its couplings to the others by the heat flux, and we gave that sum's delta function a Gaussian's standard deviation of 2.5 meV, which is four spacings of the lower half of the modes. The modes have Bose–Einstein statistics, and the structure is frozen at every temperature. Anharmonicity, the long free paths of sound waves, any electrons' heat and a film's interfaces are left out.", "known_error": "It failed its check, and can read far too low. For 17 films of silicon nitride, silicon and carbon at room temperature, it gave a median 0.7 of the measured value, and 0.4 to 1.0 for eight in ten. It told them apart no better than one constant does. Hydrogenated silicon came out at a third of the measured value, and a bulk diamond-like carbon at under a tenth. Three carbon films read 0.8 to 1.5 at room temperature, and 0.4 to 0.9 at 100 K.", "at_300_k_w_per_m_k": 1.16, "along_x_y_and_z_at_300_k_w_per_m_k": [1.46, 0.562, 1.47], "by_temperature_w_per_m_k": {"100 K": 0.396, "150 K": 0.633, "200 K": 0.843, "250 K": 1.02, "300 K": 1.16, "400 K": 1.38, "500 K": 1.51, "600 K": 1.61}}, "run_times": ["r²SCAN+rVV10 relaxation, perturbation theory and Allen–Feldman sums in our DFT code (132 atoms): 620 s on 16 vCPUs (AMD EPYC)."]}